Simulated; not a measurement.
{"formula": "Gd2O3", "space_group": "Ia-3", "property": "relaxed structure and ground state", "method": {"name": "rVV10", "program": "VASP 6.6.1", "in_general": "The crystal is relaxed with density functional theory in VASP, a plane-wave PAW code, using rVV10, a nonlocal van der Waals functional, with spin. DFT starts from a learned potential's guess (PET-MAD or PET-OMat) where that lies near the starting structure, and from the starting structure too where the guess goes far. A few collinear magnetic orders are tried wherever a moment survives, and the relaxation keeps the starting symmetry unless such an order lowers it. All this is at 0 K, for perfectly ordered crystals, without zero-point energy, spin–orbit coupling or a Hubbard U. VASP gives the energies, forces and stresses, and our own optimiser moves the atoms and the cell, with the stress corrected for the finite cutoff."}, "structure": {"cell": {"a": 10.888}, "sites": [["Gd", "8a", 0, 0, 0], ["Gd", "24d", 0.2805, 0, 0.25], ["O", "48e", 0.0991, 0.1412, 0.6291]], "relaxed_in": "rVV10", "starting_structure": "a measured one from the Crystallography Open Database", "before_relaxation": {"space_group": "Ia-3", "cell": {"a": 10.811}, "sites": [["Gd", "8a", 0, 0, 0], ["Gd", "24d", 0.2793, 0, 0.25], ["O", "48e", 0.0986, 0.139, 0.624]]}}, "values": {"volume_Å3_per_atom": 16.14, "density_g_per_cm3": 7.46, "formation_energy_eV_per_atom": -3.675, "band_gap_eV": 2.92, "least_direct_gap_eV": 2.98, "magnetic_order": "ferrimagnetic", "net_spin_moment_μB_per_formula_unit": 0.0, "largest_atomic_spin_moment_μB": 6.79}, "measured": ["Measured at 293 K: a = 10.811 Å (Delacotte et al., Chemistry of Materials, 2022; COD 4004084). The relaxed volume is 2.1% larger. In the measured cell, the relaxed fractional coordinates put every atom within 0.06 Å of its measured place."], "notes_on_the_results": {"notes": ["Relaxed Gd₂O₃: space group Ia-3, 40 atoms in the primitive cell, 16.14 Å³ per atom, 7.46 g/cm³", "Neighbours: Gd1 has 6 O at 2.35 Å [GdO₆ octahedron, angles 79 to 101°]. Gd2 has 6 O (2 at 2.30, 2 at 2.32 and 2 at 2.41 Å). O has 4 Gd at 2.30 to 2.41 Å. The shortest Gd–Gd distance is 3.62 Å.", "Formation energy: −3.675 eV per atom, from hcp Gd (space group P6_3/mmc, antiferromagnetic in rVV10, unlike the real metal) and O₂ molecules.", "Magnetism: ferrimagnetic, with no net moment. Its opposed Gd moments are equal, as in an antiferromagnet, and it counts as ferrimagnetic only because no symmetry relates their sites. Spins are opposed in 2/3 of the Gd1–Gd2 pairs at 3.62 Å and in 2/3 of the Gd2–Gd2 pairs at 3.64 Å. The moments within atomic spheres, whose radii are about 0.4 of each atom's shortest bond and so grow with it, are Gd1 6.79; Gd2 6.78 and −6.78 μB.", "No state is clearly lower than this one, of those found from nine collinear starts. On the structure relaxed from parallel spins, rougher runs with fewer k-points give the states these energies in meV per Gd, by the share of pairs that are opposed: 2/3 of Gd1–Gd2 at 3.62 Å and 1/3 of Gd1–Gd1 at 5.44 Å, −9.7; half of Gd1–Gd2 at 3.62 Å and 1/3 of Gd1–Gd1 at 5.44 Å, −8.7; this order (2/3 of Gd1–Gd2 at 3.62 Å and none of Gd1–Gd1 at 5.44 Å), −8.7; all of Gd1–Gd2 at 3.62 Å and none of Gd1–Gd1 at 5.44 Å, −6.2; parallel, 0. With the full k-points, and relaxed only where that promised a gain, this state lies 8.7 meV per Gd below parallel spins. Relaxing this order promised next to no gain, so its structure is the one to which the parallel start relaxed. The list leaves out further states, from −8.6 up.", "Band gap (rVV10): 2.92 eV, indirect, from H to Γ. Both edges belong to the spin of the positive moments. The least direct gap within one spin is 2.98 eV, at Γ."]}, "run_times": {"this_calculation": ["The learned potential PET-OMat, first guess at the structure, which DFT may not use (40 atoms): 10 s on 4 vCPUs (AMD EPYC).", "VASP, rVV10 single point, 13 runs (spin-polarised): from 5.0 min (40 atoms, 2×2×2 k-mesh, light settings) to 1.7 h (80 atoms, 16 k-points) on 32 vCPUs, summing to 4.4 h.", "The learned potential PET-OMat, finite-difference Hessian to precondition DFT's relaxation (40 atoms): 11 s on 4 vCPUs (Intel Xeon).", "VASP, rVV10 relaxation (40 atoms, 2×2×2 k-mesh, spin-polarised, 3 steps): 13 min on 32 vCPUs (Intel Xeon).", "VASP, rVV10 single point with band energies (40 atoms, 32 k-points, bands at 87 k-points, spin-polarised): 76 min on 32 vCPUs (Intel Xeon).", "Together these used 189 vCPU-hours."]}}